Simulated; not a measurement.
{"formula": "Cr2Se3S", "space_group": "P3m1", "property": "magnetic ordering temperature, exchange couplings and magnons", "method": {"name": "r²SCAN linear response, with a classical Monte Carlo", "program": "The DFT code and UppASD 6.0.2", "known_error": "On insulators it came within a fifth of the measured ordering temperature for 10 of 16 in our first test, but within a quarter for only 3 of 11 in a second, where it gave 0.5 to 5 times the measured one."}, "notes": ["These values belong to the calculated collinear order, which may well not be the real one, and another order would have others.", "The spins are turned slightly, with all the electrons free to relax, and the energy is mapped on E = −Σ J e·e over pairs of unit vectors, so a positive J favours parallel spins.", "The response is on a k-mesh of 60 points, with 252 empty bands and a smearing of 0.05 eV.", "The model leaves out anisotropy, which can hold a collinear order against a small gain.", "The Curie–Weiss temperature is much rougher than an ordering temperature, and can have the wrong sign where couplings compete.", "A coupling's neighbours are the number of such pairs that an atom of its first site has, on average.", "With the same couplings, quantum spins S would have mean-field and Curie–Weiss temperatures (S + 1)/S times as large as these classical ones.", "For Cr, Mn, Fe and Ni, r²SCAN's couplings are about 1.1 to 1.7 times too strong (judging by Alaei et al., arXiv:2504.15764). Classical spins order too low, which partly hides that in the temperature.", "An element's sites are numbered as they come in the structure.", "The remaining notes are on the crystal's structure and ground state.", "r²SCAN+rVV10 can choose the wrong magnetic order, or give one to a crystal that really has none."], "caution": "Some of these results are doubtful; see the notes after them.", "structure": {"cell": {"a": 3.259, "c": 12.705}, "sites": [["Cr", "1a", 0, 0, 0], ["Cr", "1a", 0, 0, 0.4841], ["Se", "1b", "1/3", "2/3", 0.1244], ["Se", "1b", "1/3", "2/3", 0.8756], ["Se", "1c", "2/3", "1/3", 0.6109], ["S", "1c", "2/3", "1/3", 0.3748]], "relaxed_in": "r²SCAN+rVV10", "starting_structure": "a calculated one from the Open Quantum Materials Database"}, "values": {"neel_temperature_K": null, "mean_field_temperature_K": null, "curie_weiss_temperature_K": -950, "model_keeps_the_order": false, "magnon_bandwidth_meV": null, "mean_spins_with_what_they_induce_μB": {"Cr1": 1.6, "Cr2": 1.56}, "chief_couplings": [{"pair": "Cr1–Cr1", "distance_Å": 3.26, "neighbours": 2, "spins": "opposed", "J_meV": -78.0}, {"pair": "Cr1–Cr1", "distance_Å": 3.26, "neighbours": 4, "spins": "half opposed", "J_meV": -22.8}, {"pair": "Cr1–Cr1", "distance_Å": 5.64, "neighbours": 2, "spins": "opposed", "J_meV": -16.7}, {"pair": "Cr1–Cr1", "distance_Å": 5.64, "neighbours": 4, "spins": "parallel", "J_meV": -0.2}, {"pair": "Cr1–Cr1", "distance_Å": 6.52, "neighbours": 2, "spins": "opposed", "J_meV": 13.8}, {"pair": "Cr1–Cr1", "distance_Å": 6.52, "neighbours": 2, "spins": "parallel", "J_meV": -4.5}, {"pair": "Cr1–Cr1", "distance_Å": 6.52, "neighbours": 2, "spins": "opposed", "J_meV": 0.2}, {"pair": "Cr2–Cr2", "distance_Å": 3.26, "neighbours": 2, "spins": "opposed", "J_meV": -63.4}, {"pair": "Cr2–Cr2", "distance_Å": 3.26, "neighbours": 4, "spins": "half opposed", "J_meV": -14.3}, {"pair": "Cr2–Cr2", "distance_Å": 5.64, "neighbours": 2, "spins": "opposed", "J_meV": -15.0}, {"pair": "Cr2–Cr2", "distance_Å": 5.64, "neighbours": 4, "spins": "parallel", "J_meV": -1.0}, {"pair": "Cr2–Cr2", "distance_Å": 6.52, "neighbours": 2, "spins": "opposed", "J_meV": 12.7}, {"pair": "Cr2–Cr2", "distance_Å": 6.52, "neighbours": 2, "spins": "parallel", "J_meV": -3.3}, {"pair": "Cr2–Cr2", "distance_Å": 6.52, "neighbours": 2, "spins": "opposed", "J_meV": 1.7}, {"pair": "Cr1–Cr2", "distance_Å": 8.35, "neighbours": 6, "spins": "67% opposed", "J_meV": {"from": -0.6, "to": 0.1}}, {"pair": "Cr1–Cr2", "distance_Å": 8.65, "neighbours": 6, "spins": "33% opposed", "J_meV": {"from": -0.7, "to": 0.2}}]}, "ground_state": {"method": "r²SCAN+rVV10", "program": "dft", "energy_above_hull_meV_per_atom": 182, "magnetic_order": "antiferromagnetic"}, "notes_on_the_results": {"notes": ["In this calculation it is an insulator. That is judged on a k-mesh, between whose points so narrow a gap may close.", "All of one atom's couplings add up to: Cr1 +183, Cr2 +154 meV. In such a sum each counts as positive where it favours this order. The model fades them out between 7 and 14 Å, and each sum is of the faded ones, though the chief couplings are given whole. Pairs that the crystal's symmetry relates have different couplings in this order, which no Heisenberg model on a rigid lattice would give. One cause may be that the order strains the cell, so that the pairs' lengths differ from those listed by up to 0.07 Å. The couplings are therefore averaged, and then add up to: Cr1 +60.5, Cr2 +38.4 meV. In the model, parallel spins lie 147 meV per spin above this order, with the structure held.", "Cooled in UppASD, the model ends in another collinear order, 31 meV per spin below this order. That gain is 55.3% of the cooled state's energy. In that state the Cr1–Cr1 pairs at 3.26 Å that are opposed in this order have a mean cosine of 0.00, and the Cr1–Cr1 pairs at 3.26 Å that are parallel in this order have a mean cosine of −1.00. That is for the averaged couplings. With those that were calculated, a small turn lowers this order's energy.", "In a classical Monte Carlo (UppASD) the cooled state orders at 180 K, against 457 K in mean field. Since that state isn't the collinear order that was calculated, neither of its temperatures is given as a value. Couplings from small turns may not hold so far from the calculated order, so they suggest only that turning some spins would lower it. In one direction its order has next to no stiffness, since its layers or chains are hardly coupled or since couplings cancel, and a lone layer or chain of such spins never quite orders. So the Monte Carlo's figure is only an estimate: the temperature at which the order spreads across the finite sample that was simulated, or across one of its layers. Whether and where the real crystal orders would depend on its anisotropy and on quantum fluctuations, which are left out.", "The remaining notes are on the crystal's structure and ground state.", "A non-collinear magnetic order, of which none was calculated, is likely to be lower.", "In its magnetic order, a distortion strains the crystal by up to 0.8% and shifts atoms by up to 0.02 Å, which is averaged out in the structure that is given.", "Calculated moments can open a gap as narrow as this crystal's in one that is really a metal, as r²SCAN's do in TaSe₂, though a real gap may also be wider."]}, "run_times": {"this_property": ["r²SCAN single point (24 atoms, 35 k-points, spin-polarised, light settings): 12 s on 16 vCPUs (AMD EPYC).", "r²SCAN single point with exchange couplings (24 atoms, 60 k-points, spin-polarised): 21 min on 16 vCPUs (AMD EPYC).", "UppASD, classical Heisenberg Monte Carlo temperature scan with the model's ground state (8 spins and 784 couplings per cell, supercells of some thousands of spins): 51 s on 16 vCPUs (AMD EPYC).", "Together these used 5.8 vCPU-hours."]}}